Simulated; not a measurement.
{"material": "amorphous SiO₂/largely crystalline HfO₂ with an oxide layer of 75% Zr and 25% Sr", "family": "dipole layers between amorphous silica and largely crystalline hafnia", "design": {"dopant": "Sr", "codopant": "Zr", "share": 75}, "added_cations_1e14_per_cm2": {"Sr": 1.81, "Zr": 5.44}, "method": "Learned potentials made this structure. NEP89 quenched the two films, and PET-MAD relaxed them, and then, with every mass set to 25 u, melted the middle of the stack at 5000 K, held it at 3200 K for 4.5 ps, cooled it to 1400 K in 9 ps and then to 100 K, and relaxed it. r²SCAN at 500 eV (PAW, Γ point, dipole correction) then relaxed it for up to 12 steps, towards 0.12 eV/Å. Atoms tagged 0 stayed where the potentials put them, and those tagged 2 moved as one body. The undoped stacks' and crystalline oxides' values were calculated beforehand in the DFT code, with the same PAW files. A threshold shift is the vacuum step of a blank, which is the same stack with a layer of HfO₂, less this stack's.", "check_against_measurements": "This method missed its check: for six elements, differences between mean shifts were 0.32 V off, where 0.25 was allowed and predicting no change gives 0.44. That supports a large change's direction, and not its size. The other quantities are unchecked. Measured with Sr alone, in other stacks: the most negative of five caps of unknown dose (Kirsch et al., Applied Physics Letters, 2008), whose shifts were 0.25 to 0.6 V in size (Sivasubramani et al., VLSI Symposium 2007). No measured shift was compared for Zr.", "limits": "There is no silicon channel, gate metal or fixed charge, and the layer was put at the interface by hand. The potentials have no explicit long-range electrostatics. PET-MAD's energies favour large dipoles more than r²SCAN's do, so it probably exaggerates differences between layers. The slab's free faces can set its gap. The melt's height is fixed by an assumed volume for each oxide, which the added thickness mostly repeats.", "note": "This is one small glass. Its step scatters from glass to glass by 0.6 to 1.2 V, depending on the layer, so only the mean of many is a prediction. A state's shares are as the DFT code divides it among the atoms, and another division would give other shares.", "zero_of_the_shifts": "The blank only adds HfO₂ to HfO₂, which should shift nothing, yet its vacuum step lies 0.26 ± 0.05 V from that of the stack with no layer, for an unknown cause. So the zero of these shifts is unsure by about that much, and those from the blank were mostly more negative than the measured ones.", "threshold_shift_of_all_cells_V": {"mean": -0.429, "standard_error": 0.064, "cells": 127, "mean_from_the_stack_with_no_layer": -0.161}, "r2SCAN": {"vacuum_step_hafnia_less_silica_eV": -2.028, "slab_gap_eV": 3.4, "highest_filled_state_shares": {"Si": 0.03, "O": 0.94, "Hf": 0.0, "Sr": 0.02, "Zr": 0.0}, "lowest_empty_state_shares": {"Si": 0.0, "O": 0.39, "Hf": 0.61, "Sr": 0.0, "Zr": 0.0}, "threshold_shift_V": 0.632, "largest_force_left_eV_per_angstrom": 0.092, "dopants": {"Sr": {"effective_coordination_number": 4.82, "oxygen_bond_angstrom": 2.515, "share_of_its_oxygens_on_Si": 0.5, "share_of_its_oxygens_on_Hf": 0.6}, "Zr": {"effective_coordination_number": 5.06, "oxygen_bond_angstrom": 2.078, "share_of_its_oxygens_on_Si": 0.29, "share_of_its_oxygens_on_Hf": 0.58}}, "Si_O_Si_bridges": 42, "oxygens_on_one_Si": 12, "O_O_bonds": 0}, "structure_from_the_learned_potentials": {"cell_angstrom": [10.5, 10.5, 29.0], "elements": "Si O O Si O O O O O O O O O O Si O O O O Si O Si O Si O O O Si O O Si O Si Si O O O O O Si O O Si Si Si Si Si O O O O O O Si Si O O O Si Si Si Si O O O O O O Si Si O O O O Hf O O Hf Hf O O Hf O O O O O Hf Hf O O Hf Hf O O Hf O O O O O Hf O O O Hf Hf Hf O O Hf O O O Hf O O O O O O O O Hf O Hf Hf Hf Hf O O O O O O O O Hf Hf Hf Hf O O O Sr O O Zr O O O Sr Zr O O O Zr O O O Zr O Zr O O Zr", "tags": "1001111100110100100000001010110110011001000101000001100100111100111110012212212222211111122211212111212122211212122211221122112121112212122211111111111111111111111111", "positions_angstrom": [[4.886, 5.137, 9.74], [6.033, 1.217, 6.236], [3.886, 8.082, 8.552], [3.882, 2.971, 13.784], [1.386, 0.636, 11.79], [9.631, 6.724, 12.974], [10.3, 0.288, 9.711], [5.826, 3.759, 10.017], [4.447, 2.524, 7.963], [1.002, 2.716, 5.199], [2.923, 2.677, 12.492], [7.48, 1.958, 10.879], [8.086, 0.843, 7.922], [1.609, 7.455, 9.668], [3.244, 1.565, 8.492], [6.092, 9.52, 7.768], [3.182, 5.174, 9.842], [9.304, 9.105, 7.971], [6.905, 5.936, 5.964], [1.547, 9.244, 5.803], [5.449, 5.414, 8.215], [9.769, 4.477, 8.432], [0.288, 3.91, 7.332], [2.596, 6.413, 5.926], [6.6, 10.449, 12.301], [10.462, 9.365, 5.524], [7.928, 9.964, 10.124], [6.982, 0.121, 6.938], [5.061, 1.92, 14.182], [4.503, 4.459, 13.578], [2.14, 1.703, 5.814], [7.735, 4.472, 11.635], [8.526, 8.348, 16.156], [4.805, 9.402, 8.739], [7.857, 9.764, 5.87], [8.67, 3.59, 9.284], [1.333, 6.152, 11.735], [8.753, 5.523, 7.742], [1.642, 5.239, 5.328], [2.745, 1.448, 11.468], [5.622, 3.816, 6.063], [9.032, 7.354, 5.907], [8.516, 5.862, 6.178], [7.809, 0.476, 11.396], [4.952, 2.414, 6.412], [0.059, 10.354, 11.296], [9.152, 8.893, 6.335], [4.192, 6.049, 5.906], [2.104, 0.169, 5.262], [2.278, 7.878, 5.221], [9.487, 4.816, 5.316], [2.708, 1.98, 9.94], [0.155, 8.758, 11.48], [5.515, 5.344, 6.579], [2.284, 7.912, 8.303], [5.231, 9.335, 10.313], [2.138, 6.531, 7.481], [2.01, 1.713, 7.45], [8.941, 10.345, 8.923], [0.437, 7.431, 12.438], [1.682, 5.874, 10.156], [7.421, 3.497, 10.379], [3.814, 0.082, 8.33], [1.738, 9.137, 7.406], [0.377, 5.067, 9.539], [9.27, 0.463, 12.127], [5.367, 6.073, 10.955], [4.065, 0.594, 11.642], [5.124, 9.906, 11.845], [0.465, 4.179, 5.742], [3.65, 2.209, 5.464], [4.639, 9.091, 13.134], [7.318, 10.081, 23.734], [2.07, 3.07, 23.752], [7.611, 8.239, 19.663], [2.07, 10.075, 23.74], [4.513, 6.567, 23.801], [2.1, 8.476, 19.658], [5.942, 3.07, 22.26], [9.757, 3.074, 23.798], [7.317, 3.078, 23.728], [0.697, 10.076, 22.268], [9.759, 6.578, 23.792], [0.112, 2.76, 15.84], [8.581, 6.693, 16.156], [8.698, 8.513, 17.853], [3.301, 10.301, 19.474], [2.102, 1.49, 19.606], [7.765, 4.736, 19.687], [2.07, 6.578, 23.75], [4.513, 3.065, 23.796], [0.699, 3.077, 22.277], [2.007, 4.679, 19.659], [5.854, 1.393, 18.216], [10.082, 4.825, 21.982], [5.132, 6.561, 18.348], [2.106, 8.323, 21.788], [5.196, 3.414, 16.496], [6.201, 3.034, 20.155], [6.289, 4.77, 18.335], [7.354, 8.325, 21.783], [1.462, 8.488, 15.471], [10.081, 8.326, 21.976], [8.789, 6.511, 19.56], [2.109, 4.828, 21.795], [8.612, 8.326, 23.365], [3.362, 1.318, 23.373], [10.025, 10.05, 18.4], [8.73, 4.715, 17.588], [7.356, 4.833, 21.779], [7.451, 1.255, 19.633], [4.513, 10.068, 23.798], [6.196, 6.605, 20.137], [9.759, 10.076, 23.791], [8.609, 1.325, 23.362], [7.353, 1.326, 21.776], [0.886, 3.052, 20.205], [3.718, 7.976, 18.624], [10.081, 1.329, 21.978], [4.826, 1.319, 21.977], [0.859, 10.152, 20.09], [0.622, 1.325, 18.039], [4.831, 4.822, 21.985], [3.362, 8.317, 23.374], [3.639, 5.101, 18.405], [1.811, 1.783, 16.235], [8.609, 4.825, 23.365], [4.796, 3.224, 18.573], [5.943, 10.071, 22.266], [8.68, 2.946, 19.481], [0.977, 6.58, 16.174], [8.556, 0.916, 17.863], [2.106, 1.33, 21.788], [4.83, 8.319, 21.983], [6.207, 8.319, 18.184], [7.319, 6.577, 23.744], [5.562, 6.327, 16.399], [0.7, 6.576, 22.273], [5.948, 6.572, 22.271], [3.365, 4.819, 23.378], [9.417, 2.754, 17.416], [6.157, 10.06, 20.071], [0.826, 8.423, 18.117], [1.31, 6.585, 20.077], [3.19, 5.434, 15.712], [5.053, 10.316, 16.331], [7.212, 8.959, 15.508], [5.983, 1.687, 15.953], [0.716, 4.677, 18.13], [1.886, 10.454, 15.703], [7.727, 2.75, 16.228], [9.596, 4.477, 13.229], [7.129, 4.95, 16.172], [9.941, 9.074, 15.829], [3.443, 7.904, 15.602], [3.405, 3.08, 20.029], [5.271, 8.414, 14.892], [3.117, 2.047, 17.799], [2.802, 3.05, 15.01], [1.384, 8.045, 13.608], [6.122, 5.394, 12.732], [6.05, 6.962, 13.797], [10.2, 6.352, 17.654], [7.396, 4.63, 14.294], [8.714, 9.998, 19.944], [4.92, 9.903, 18.319]]}, "structure_after_r2SCAN": {"cell_angstrom": [10.5, 10.5, 29.0], "elements": "Si O O Si O O O O O O O O O O Si O O O O Si O Si O Si O O O Si O O Si O Si Si O O O O O Si O O Si Si Si Si Si O O O O O O Si Si O O O Si Si Si Si O O O O O O Si Si O O O O Hf O O Hf Hf O O Hf O O O O O Hf Hf O O Hf Hf O O Hf O O O O O Hf O O O Hf Hf Hf O O Hf O O O Hf O O O O O O O O Hf O Hf Hf Hf Hf O O O O O O O O Hf Hf Hf Hf O O O Sr O O Zr O O O Sr Zr O O O Zr O O O Zr O Zr O O Zr", "tags": "1001111100110100100000001010110110011001000101000001100100111100111110012212212222211111122211212111212122211212122211221122112121112212122211111111111111111111111111", "positions_angstrom": [[4.849, 5.161, 9.704], [6.033, 1.217, 6.236], [3.886, 8.082, 8.552], [3.8, 3.28, 13.583], [1.479, 0.603, 11.768], [9.799, 6.678, 13.136], [10.337, 0.194, 9.741], [5.802, 3.809, 10.081], [4.447, 2.524, 7.963], [1.002, 2.716, 5.199], [2.795, 2.812, 12.385], [7.564, 2.097, 11.028], [8.086, 0.843, 7.922], [1.59, 7.465, 9.665], [3.244, 1.565, 8.492], [6.092, 9.52, 7.768], [3.161, 5.16, 9.824], [9.304, 9.105, 7.971], [6.905, 5.936, 5.964], [1.547, 9.244, 5.803], [5.449, 5.414, 8.215], [9.769, 4.477, 8.432], [0.288, 3.91, 7.332], [2.596, 6.413, 5.926], [6.612, 10.535, 12.296], [10.462, 9.365, 5.524], [7.92, 10.071, 10.135], [6.982, 0.121, 6.938], [4.978, 2.243, 13.987], [4.42, 4.74, 13.248], [2.14, 1.703, 5.814], [7.755, 4.693, 11.514], [8.519, 8.633, 15.87], [4.805, 9.402, 8.739], [7.857, 9.764, 5.87], [8.66, 3.581, 9.264], [1.424, 6.161, 11.749], [8.753, 5.523, 7.742], [1.642, 5.239, 5.328], [2.747, 1.542, 11.401], [5.622, 3.816, 6.063], [9.032, 7.354, 5.907], [8.516, 5.862, 6.178], [7.854, 0.562, 11.422], [4.952, 2.414, 6.412], [0.121, 10.323, 11.337], [9.152, 8.893, 6.335], [4.192, 6.049, 5.906], [2.104, 0.169, 5.262], [2.278, 7.878, 5.221], [9.487, 4.816, 5.316], [2.609, 2.038, 9.877], [0.257, 8.754, 11.664], [5.515, 5.344, 6.579], [2.284, 7.912, 8.303], [5.205, 9.395, 10.324], [2.138, 6.531, 7.481], [2.01, 1.713, 7.45], [8.957, 10.349, 8.926], [0.58, 7.395, 12.565], [1.68, 5.883, 10.153], [7.426, 3.59, 10.384], [3.814, 0.082, 8.33], [1.738, 9.137, 7.406], [0.363, 5.079, 9.555], [9.325, 0.473, 12.135], [5.334, 6.25, 10.772], [4.195, 0.886, 11.476], [5.109, 10.102, 11.795], [0.465, 4.179, 5.742], [3.65, 2.209, 5.464], [4.467, 9.426, 13.098], [7.129, 10.468, 23.452], [1.881, 3.456, 23.469], [7.448, 8.619, 19.374], [1.881, 10.461, 23.457], [4.324, 6.954, 23.518], [1.967, 8.908, 19.364], [5.753, 3.457, 21.978], [9.568, 3.46, 23.515], [7.128, 3.464, 23.445], [0.508, 10.462, 21.985], [9.57, 6.964, 23.509], [-0.042, 3.148, 15.548], [8.495, 6.99, 15.981], [8.725, 8.877, 17.577], [3.137, 10.707, 19.196], [1.968, 1.888, 19.33], [7.56, 5.114, 19.431], [1.881, 6.964, 23.468], [4.324, 3.451, 23.513], [0.51, 3.463, 21.994], [1.829, 5.052, 19.355], [5.716, 1.786, 17.965], [9.894, 5.211, 21.7], [4.95, 6.938, 18.02], [1.917, 8.709, 21.506], [5.126, 3.786, 16.233], [6.017, 3.44, 19.88], [6.107, 5.173, 18.068], [7.165, 8.711, 21.5], [1.439, 8.894, 15.474], [9.892, 8.713, 21.694], [8.611, 6.897, 19.326], [1.92, 5.214, 21.512], [8.423, 8.712, 23.082], [3.173, 1.704, 23.091], [9.89, 10.495, 18.196], [8.558, 5.075, 17.434], [7.167, 5.219, 21.496], [7.289, 1.653, 19.362], [4.324, 10.454, 23.516], [6.024, 6.991, 19.845], [9.57, 10.462, 23.508], [8.42, 1.712, 23.08], [7.164, 1.712, 21.494], [0.722, 3.421, 19.952], [3.681, 8.364, 18.619], [9.892, 1.715, 21.696], [4.637, 1.705, 21.694], [0.676, 10.55, 19.86], [0.513, 1.735, 17.764], [4.642, 5.208, 21.703], [3.173, 8.704, 23.091], [3.464, 5.49, 18.136], [1.691, 2.197, 15.952], [8.42, 5.211, 23.083], [4.627, 3.62, 18.272], [5.755, 10.457, 21.983], [8.502, 3.324, 19.283], [0.969, 6.981, 16.28], [8.455, 1.33, 17.631], [1.917, 1.716, 21.506], [4.641, 8.705, 21.7], [6.106, 8.691, 17.852], [7.13, 6.963, 23.462], [5.452, 6.687, 16.092], [0.511, 6.962, 21.991], [5.759, 6.958, 21.988], [3.176, 5.205, 23.096], [9.369, 3.18, 17.223], [5.979, 10.427, 19.788], [0.946, 9.19, 17.683], [1.049, 6.988, 19.623], [3.033, 6.002, 15.054], [5.071, 10.693, 16.092], [7.194, 9.254, 15.264], [5.943, 2.057, 15.727], [0.478, 4.839, 17.887], [1.783, 10.902, 15.33], [7.664, 3.147, 16.035], [9.517, 4.427, 13.207], [7.002, 5.284, 15.958], [9.902, 9.289, 15.387], [3.46, 8.41, 15.773], [3.232, 3.479, 19.745], [5.247, 8.745, 14.802], [3.002, 2.41, 17.52], [2.73, 3.493, 14.808], [1.608, 7.888, 13.746], [6.103, 5.686, 12.536], [5.852, 7.274, 13.564], [10.027, 6.628, 17.521], [7.286, 4.912, 14.107], [8.525, 10.376, 19.694], [4.779, 10.263, 18.055]]}, "run_times": ["melt and quench of 2 cells with the learned potential PET-MAD, 64 runs (166 atoms): 2,000 to 5,212 s each on 4 vCPUs (AMD EPYC, Intel Xeon).", "r²SCAN relaxation, 128 runs (166 atoms): 101 to 847 s each on 16 vCPUs (AMD EPYC, Intel Xeon).", "HSE06 single point, 4 runs (166 atoms): 490 to 643 s each on 16 vCPUs (AMD EPYC)."]}